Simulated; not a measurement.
{"formula": "BaRh2Si9", "space_group": "C2/c", "property": "point defect", "of": {"defect": "Rh vacancy", "site": ["Rh", "4e", 0, 0.569, 0.25]}, "method": {"name": "r²SCAN supercell at one k-point, searched from several starting structures in PBEsol, corrected for its size, and set against HSE06's band edges", "program": "VASP 6.6.1, with our DFT code for the band edges and the permittivity, and pydefect 0.10.1 for the correction"}, "notes": ["The remaining notes are on the crystal's structure and ground state.", "In an intermetallic compound, boride, carbide or silicide of a transition metal, the gap in r²SCAN can be too wide as well as too narrow."], "caution": "Some of these results are doubtful; see the notes after them.", "values": {"host_band_gap_eV": 0.34, "stable_charges": [0, -1], "further_charges_may_be_stable": true, "transition_levels": [{"charges": "0/-1", "above_valence_band_eV": 0.34, "below_conduction_band_eV": 0.0}], "formation_energy_with_fermi_level_at_valence_band_top_eV": {"+1": 3.12, "0": 2.97, "-1": 3.31}, "formation_energy_with_fermi_level_in_mid_gap_eV": 2.97, "growth_for_these_energies": {"favours_the_defect": "most", "chemical_potentials_from_elements_at_0_K_eV": {"Rh": -1.72}, "in_equilibrium_with": ["the phases into which the crystal would decompose, in its place", "elemental Si", "solid Rh₃Si₄ from the Materials Project"]}, "unpaired_electrons": {"0": 1, "-1": 0}}, "structure": {"cell": {"a": 6.235, "b": 21.366, "c": 6.249, "beta": 90.36}, "sites": [["Ba", "4e", 0, 0.1869, 0.25], ["Rh", "4e", 0, 0.569, 0.25], ["Rh", "4e", 0, 0.9318, 0.25], ["Si", "4e", 0, 0.7504, 0.25], ["Si", "8f", 0.0006, 0.3402, 0.5248], ["Si", "8f", 0.1264, 0.0435, 0.1113], ["Si", "8f", 0.128, 0.4555, 0.3889], ["Si", "8f", 0.2267, 0.159, 0.7528]], "relaxed_in": "r²SCAN", "starting_structure": "a calculated one from the Materials Project"}, "ground_state": {"method": "r²SCAN", "program": "our DFT code", "energy_above_hull_meV_per_atom": 11, "magnetic_order": "none"}, "notes_on_the_results": {"notes": ["Charges from +3 to −1 were calculated, in a supercell of 96 atoms whose images lie 12.5 Å apart. There, at one mean-value k-point, away from Γ, VASP relaxed eleven defect structures with PBEsol, and then, with r²SCAN, the best at each charge that the defect held. A relaxation stops, often at its first step in the second functional, once it is predicted to gain under 4 meV more in the first or 8 meV in the second, and that gain is counted. One that runs out of steps may have up to 50 meV left. The size correction (after Kumagai and Oba) uses a static permittivity of 30 to 45 by axis, from our DFT code's perturbation theory with r²SCAN. That functional gives this crystal a direct gap of only 0.30 eV, so the permittivity is a rough one, from a coarse k-mesh that avoids the points of high symmetry. Of two sites it is on the one that is lowest at a charge of +1, by 0.21 eV in PBEsol. Its other charges were started only there, and on another site its levels may differ.", "Aligned by the mean electrostatic potential, HSE06's valence-band top lies 0.20 eV below r²SCAN's, and its conduction-band bottom level with r²SCAN's, whose gap is 0.14 eV with the supercell's settings. Unless it is said below, a deep level stays put while those edges move, so its depth changes by that edge's shift.", "No positive state was found to be stable in the gap (though the crossing (+1/0) lies only 0.15 eV inside the valence band).", "At a charge of 0, with one unpaired electron, its 8 nearest Si (at first 2.40 to 2.70 Å away) move by up to 0.2 Å outwards and 0.2 Å inwards. At a charge of −1, its 8 nearest Si (at first 2.40 to 2.70 Å away) move by up to 0.1 Å outwards and 0.2 Å inwards.", "These energies put the crystal 11 meV per atom above its competing phases of other formulas, which is within the functional's error, so it is taken as level with them, which narrows the chemical potentials' range or fixes them.", "The charge +1 would be stable if its energy weren't taken to move with the valence-band top from r²SCAN to HSE06. In our runs HSE06 gave about two thirds of such defects a positive charge, so any level near that band may be wrong, and +1 may be stable.", "At a charge of +1, where it isn't stable, the last carriers may be the band's own, which only so small a cell holds near the defect. The level (0/−1) lies so near the conduction-band bottom that the charge −1 may not be stable."], "on_the_method": {"known_error": "This sort of defect wasn't checked systematically, but donors' levels deeper than 0.1 eV were 0.4 eV from measured ones on average, and anion vacancies' 0.6 eV; formation energies were 0.5 eV off for Schottky and Frenkel pairs, nearly all in halides, and a like calculation of neutral oxygen vacancies was 0.8 eV off."}}, "run_times": {"this_property": ["Our DFT code, r²SCAN single point (24 atoms, 24 k-points): 6 s on 4 vCPUs (AMD EPYC 9R45).", "Our DFT code, HSE06 single point with band energies, 3 runs (24 atoms, 36 k-points): from 2.4 min (bands at 5 k-points) to 3.9 min (bands at 10 k-points) on 32 vCPUs, summing to 8.8 min.", "Our DFT code, r²SCAN single point with band energies (24 atoms, 48 k-points, bands at 4 k-points): 24 s on 4 vCPUs (Intel Xeon Platinum 8375C).", "Our DFT code, r²SCAN DFPT permittivity and Born charges with their ground state (24 atoms, 36 k-points): 35 min on 4 vCPUs (Intel Xeon).", "Our DFT code, r²SCAN DFPT Γ-point phonons with their ground state (24 atoms, 36 k-points): 3.8 min on one H100 GPU.", "pydefect, finite-size charge corrections, 11 runs: 1 to 5 s each on 4 vCPUs, summing to 32 s.", "Its runs, timed or not, include those on the perfect crystal, and any on an element, but not those behind its hull of competing phases."]}}